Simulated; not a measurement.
{"formula": "La2Pt4Ga3Ge", "space_group": "P-4m2", "property": "electric field gradients and quadrupole couplings", "method": {"name": "r²SCAN", "program": "dft", "known_error": "These runs use's own PAW data, which differ from the ground state's."}, "notes": ["The gradients are for atoms at rest. Vzz is the tensor's principal value of largest size. A coupling is the size of eQVzz/h, for the isotope's tabulated quadrupole moment Q (Stone, IAEA, INDC(NDS)-0833, 2021). A site's number counts its element's sites in the structure's order.", "Spin–orbit coupling is left out, which can move the gradients at and beside Pt. In our tests it moved some heavy elements' by next to nothing, and Bi's in Bi₂Se₃ by over half."], "caution": "Some of these results are doubtful; see the notes after them.", "values": {"sites": {"La": {"Vzz_1e21_V_per_m2": 4.16, "asymmetry": 0.31, "isotope": "139La", "quadrupole_coupling_size_MHz": 20.7, "highest_NQR_line_MHz": 4.4}, "Pt1": {"Vzz_1e21_V_per_m2": 10.0, "asymmetry": 0.0, "Vzz_axis": "along c"}, "Pt2": {"Vzz_1e21_V_per_m2": 10.2, "asymmetry": 0.0, "Vzz_axis": "along c"}, "Pt3": {"Vzz_1e21_V_per_m2": 9.65, "asymmetry": 0.23, "Vzz_axis": "at right angles to c"}, "Ga1": {"Vzz_1e21_V_per_m2": -4.68, "asymmetry": 0.0, "isotope": "69Ga", "quadrupole_coupling_size_MHz": 19.3, "highest_NQR_line_MHz": 9.67}, "Ga2": {"Vzz_1e21_V_per_m2": -3.41, "asymmetry": 0.11, "isotope": "69Ga", "quadrupole_coupling_size_MHz": 14.1, "highest_NQR_line_MHz": 7.07}, "Ge": {"Vzz_1e21_V_per_m2": -4.97, "asymmetry": 0.0, "isotope": "73Ge", "quadrupole_coupling_size_MHz": 23.6, "highest_NQR_line_MHz": 3.93}}}, "structure": {"cell": {"a": 4.39, "c": 10.123}, "sites": [["La", "2g", 0, 0.5, 0.2546], ["Pt", "1a", 0, 0, 0], ["Pt", "1b", 0.5, 0.5, 0], ["Pt", "2g", 0, 0.5, 0.6261], ["Ga", "1c", 0.5, 0.5, 0.5], ["Ga", "2g", 0, 0.5, 0.8731], ["Ge", "1d", 0, 0, 0.5]], "relaxed_in": "r²SCAN", "starting_structure": "a calculated one from the Alexandria database"}, "ground_state": {"method": "r²SCAN", "program": "dft", "energy_above_hull_meV_per_atom": 0, "magnetic_order": "none"}, "notes_on_the_results": {"notes": ["By Löwdin's projections in the DFT code, Pt1's d orbitals hold 9.02 electrons, and dxy + dx²−y² − (dxz + dyz)/2 − dz² is −0.05, with z along the axis of Vzz; Pt2's d orbitals hold 9.02 electrons, and dxy + dx²−y² − (dxz + dyz)/2 − dz² is −0.04, with z along the axis of Vzz; Pt3's d orbitals hold 8.95 electrons, and dxy + dx²−y² − (dxz + dyz)/2 − dz² is +0.02, with z along the axis of Vzz. These counts move charge from anions to cations, so they compare only between sites with like neighbours, and to about 0.03 electron. A positive imbalance makes Vzz more positive, but uneven p orbitals, which aren't counted, often outweigh it.", "The gradient at Pt1, Pt2 and Pt3 is what is left of large parts that cancel.", "At La, Ga1, Ga2 and Ge, a coarser mesh of k-points may change the gradient by up to a quarter, or by 0.04 × 10²¹ V/m² where it is small.", "We haven't compared a gradient at Pt1, Pt2 and Pt3 with measurement, so the known error doesn't cover it."]}, "run_times": {"this_property": ["r²SCAN single point with electric field gradients (10 atoms, 2,028 k-points): 3.0 min on 4 vCPUs (Intel Xeon).", "r²SCAN single point with electric field gradients on a coarser k-mesh as a check (10 atoms, 968 k-points): 96 s on 4 vCPUs (Intel Xeon).", "r²SCAN single point (10 atoms, 432 k-points): 48 s on 4 vCPUs (AMD EPYC).", "Together these used 22 vCPU-minutes."]}}